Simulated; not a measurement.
{"formula": "Mg2ZrSnO6", "space_group": "R3", "property": "Pockels effect", "method": {"name": "r²SCAN perturbation theory for χ⁽²⁾, the Raman tensors, the Born charges and the vibrations at Γ, in a clamped cell at 0 K and at low optical frequency", "program": "The DFT code, with our own scripts for combining those by Veithen, Gonze and Ghosez's formula", "known_error": "In our tests on ten bulk crystals with gaps over 1.5 eV in r²SCAN, a main entry was typically 16% from the measured one and 0.6 to 1.3 times it, but three or four times off against films of AlN and GaN, and other entries were rougher."}, "notes": ["r is in Voigt's notation, with x along a and z along c. Symmetry gives the entries that aren't listed, and all change sign in the inverted crystal.", "Each largest value is over all polarisations of the light and directions of the field. The field's sense, which isn't given, is the one that makes r positive, and its parts' signs follow that.", "A field E changes the refractive index n by −n³rE/2.", "Where a cation has a lone pair, as Pb, Bi and Sn can, r²SCAN can greatly overstate the polar distortion, as it did in PbTiO₃ and Sn₂P₂S₆.", "The values leave out spin–orbit coupling.", "The remaining notes are on the crystal's structure and ground state.", "The gap in r²SCAN is typically 20 to 30% too narrow, by our tests."], "structure": {"cell": {"a": 5.262, "c": 14.176}, "sites": [["Mg", "3a", 0, 0, 0], ["Mg", "3a", 0, 0, 0.4961], ["Zr", "3a", 0, 0, 0.2098], ["Sn", "3a", 0, 0, 0.7063], ["O", "9b", 0.0338, 0.3601, 0.7713], ["O", "9b", 0.0349, 0.6695, 0.2725]], "relaxed_in": "r²SCAN", "starting_structure": "a calculated one from the Alexandria database"}, "values": {"largest_r_pm_per_V": 3.83, "largest_n3r_pm_per_V": 28.2, "largest_n3r_over_the_permittivity_along_the_field_pm_per_V": 1.78, "of_the_largest_r": {"light_polarised": "along c", "field": "along c", "electrons_part_pm_per_V": 1.26, "ions_part_pm_per_V": 2.57, "clamped_permittivity_along_the_field": 15.8, "vibrations_that_give_most": [{"frequency_cm-1": 252, "part_pm_per_V": 0.89, "kinetic_energy": "50% on O, 22% on Sn, 15% on Zr and 13% on Mg"}, {"frequency_cm-1": 558, "part_pm_per_V": 0.84, "kinetic_energy": "96% on O"}, {"frequency_cm-1": 452, "part_pm_per_V": 0.44, "kinetic_energy": "96% on O"}]}, "r_pm_per_V": {"r33": 3.83, "r13": -2.05, "r22": -1.11, "r11": 0.56, "r41": 0.38, "r51": 0.18}, "electrons_parts_pm_per_V": {"r33": 1.26, "r13": -0.2, "r22": -0.46, "r11": 0.21, "r41": 0.0, "r51": -0.2}, "ions_parts_pm_per_V": {"r33": 2.57, "r13": -1.85, "r22": -0.66, "r11": 0.35, "r41": 0.38, "r51": 0.39}, "refractive_indices_for_light_polarised": {"across c": 1.967, "along c": 1.945}}, "ground_state": {"method": "r²SCAN", "program": "dft", "energy_above_hull_meV_per_atom": 35, "magnetic_order": "none"}, "notes_on_the_results": {"notes": ["The electrons' response keeps r²SCAN's own gap, which is about 4.8 eV on its k-mesh, though a mesh can miss the band edges. The cell is clamped, as above its acoustic resonances, so the part that a piezoelectric strain adds is left out.", "The product n³r is largest for about the same light and field as r.", "The ratio of n³r to the clamped permittivity along the field is largest for about the same light and field as r."]}, "run_times": {"this_property": ["r²SCAN DFPT Raman tensors and χ⁽²⁾ with their ground state (10 atoms, 3×3×3 k-mesh, 5×5×5 k-mesh for the density and further k-points of its own for the field's response): 33 s on 16 vCPUs (AMD EPYC).", "r²SCAN DFPT Γ-point phonons, permittivity and Born charges with their ground state (10 atoms, 98 k-points, further k-points of its own for the field's response): 14 s on 16 vCPUs (AMD EPYC).", "Together these used 13 vCPU-minutes."]}}